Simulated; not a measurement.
{"formula": "Sr4HfTi3O12", "space_group": "Cmmm", "property": "refractive index and optical absorption", "method": {"name": "r²SCAN by independent particles, moved to HSE06's gap, without excitons, local fields, phonons or spin–orbit coupling", "program": "dft", "known_error": "In our tests on 54 crystals with direct gaps over 1.2 eV, it missed the refractive index measured below the gap by 3% on average, while Abbe numbers were about a quarter too high, and absorption near the edge was often only half the measured."}, "notes": ["The onsets share the error of HSE06's gap. In our tests on 25 oxides of early transition metals to which it gave 2 to 4 eV, HSE06 missed the measured gap, mostly an edge of absorption, by 0.4 eV on average, and was usually too wide.", "Coordinates of k are in the reciprocal axes of the conventional cell.", "The remaining notes are on the crystal's structure and ground state.", "The gap in r²SCAN is typically 20 to 30% too narrow, by our tests."], "structure": {"cell": {"a": 7.921, "b": 15.817, "c": 3.978}, "sites": [["Sr", "8p", 0.2419, 0.1278, 0], ["Hf", "2c", 0.5, 0, 0.5], ["Ti", "2d", 0, 0, 0.5], ["Ti", "4j", 0, 0.2493, 0.5], ["O", "2a", 0, 0, 0], ["O", "2b", 0.5, 0, 0], ["O", "4f", 0.25, 0.25, 0.5], ["O", "4h", 0.2417, 0, 0.5], ["O", "4i", 0, 0.2466, 0], ["O", "4j", 0, 0.1249, 0.5], ["O", "4j", 0, 0.3696, 0.5]], "relaxed_in": "r²SCAN", "starting_structure": "a calculated one from the Materials Project"}, "values": {"refractive_index_at_long_wavelengths": 2.15, "electronic_permittivity": 4.61, "refractive_index_at_589_nm": 2.22, "birefringence_at_long_wavelengths": 0.008, "birefringence_at_589_nm": 0.006, "abbe_number": 22, "onset_of_direct_absorption_at_1_per_μm_eV": 3.94, "onset_above_band_gap_eV": 0.54, "onset_of_direct_absorption_at_10_per_μm_eV": 4.32, "direct_absorption_at_589_nm_per_μm": 0, "efficiency_of_an_ideal_solar_cell_0.5_μm_thick_by_direct_absorption_percent": 0.2}, "ground_state": {"method": "r²SCAN", "program": "dft", "energy_above_hull_meV_per_atom": 22, "magnetic_order": "none"}, "notes_on_the_results": {"notes": ["Every transition is moved up by 1.10 eV, which makes the least direct gap 3.48 eV, as in HSE06. The band gap in HSE06 is 3.40 eV, and without phonons nothing is absorbed between the two.", "The transition across r²SCAN's least direct gap, at the zone-boundary point k = (0, 1, 0), is forbidden or nearly so: its Kane energy 2|p|²/m is under 0.01 eV. The first transition at that point whose mean Kane energy is 1 eV or more lies 0.52 eV higher.", "Direct absorption that is under 1 per μm, but can still matter in a thick piece, begins at the least direct gap of 3.48 eV.", "Some polarisation reaches 1 per μm at 3.82 eV, and at 4.00 eV all of them do, a spread of 0.17 eV. By axis, it is first reached at 3.82 eV along a, 4.00 eV along b and 3.83 eV along c.", "Up to 10 eV, the mean ε₂, smoothed, has peaks of 6.8 at 5.6 eV and 5.5 at 8.8 eV."]}, "run_times": {"this_property": ["HSE06 single point with band energies (20 atoms, 32 k-points, bands at 2 k-points): 28 s on 16 vCPUs (AMD EPYC).", "r²SCAN single point with independent-particle optics, 2 runs (20 atoms, 64 k-points): 27 s (1 k-point for the optics, 68 empty bands) and 8.3 min (96 empty bands) on 4 vCPUs (AMD EPYC).", "Together these used 42 vCPU-minutes."]}}